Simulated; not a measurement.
{"formula": "MnTi2Te6", "space_group": "C2/m", "property": "band gap", "method": {"name": "HSE06, without phonons or spin–orbit coupling", "program": "dft", "known_error": "In our tests HSE06 left no gap in two magnets that are measured to have one of about 1 eV or more."}, "notes": ["The calculation keeps the crystal's symmetry, so it could miss a gap that needs orbitals or charges to order, or atoms to pair.", "The remaining notes are on the crystal's structure and ground state.", "r²SCAN+rVV10 can give a metal moments that are too large, or that the real one lacks, and can choose the wrong order."], "structure": {"cell": {"a": 14.449, "b": 3.832, "c": 9.23, "beta": 107.03}, "sites": [["Mn", "2a", 0, 0, 0], ["Ti", "4i", 0.329, 0, 0.6628], ["Te", "4i", 0.0279, 0, 0.3038], ["Te", "4i", 0.3119, 0, 0.3571], ["Te", "4i", 0.3607, 0, 0.9711]], "relaxed_in": "r²SCAN+rVV10", "starting_structure": "a calculated one from the Alexandria database"}, "values": {"band_gap_eV": 0.0}, "ground_state": {"method": "r²SCAN+rVV10", "program": "dft", "energy_above_hull_meV_per_atom": 18, "band_gap_eV": 0.0, "band_gap_with_spin_orbit_eV": 0.0, "magnetic_order": "ferromagnetic"}, "notes_on_the_results": {"notes": ["Neither spin has a gap at the Fermi level in HSE06."]}, "run_times": {"this_property": ["HSE06 single point with band energies, 2 runs (9 atoms, 60 k-points, bands at 9 k-points, spin-polarised): 60 to 90 s each on 16 vCPUs (AMD EPYC).", "PBEsol+U single point, 2 runs (9 atoms, 15 k-points, spin-polarised): 7 to 8 s each on 4 vCPUs (AMD EPYC).", "PBEsol+U search for the lowest filling of the orbitals (9 atoms, 15 k-points, spin-polarised, light settings): 7 s on 4 vCPUs (AMD EPYC).", "Together these used 41 vCPU-minutes."]}}